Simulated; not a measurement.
{"formula": "KNaFeO3", "space_group": "C2/c", "property": "electric field gradients and quadrupole couplings", "method": {"name": "r²SCAN+U (U = 2.5 eV on Fe)", "program": "dft", "known_error": "In our tests on 74 crystals, none a known magnet or with a U, 83 quadrupole couplings lay typically 10% from the measured ones, but small ones can be far off, and in four salts with nearly degenerate d orbitals Fe's Mössbauer splittings were mostly 1.6 to 3 times too large."}, "notes": ["The gradients are for atoms at rest. Vzz is the tensor's principal value of largest size. A coupling is the size of eQVzz/h, for the isotope's tabulated quadrupole moment Q (Stone, IAEA, INDC(NDS)-0833, 2021). A site's number counts its element's sites in the structure's order.", "The gradients are those of the magnetic state, whose order, uneven filling of the orbitals or slight distortion can give a site a gradient or an asymmetry that the structure's symmetry forbids. Where it makes a site's atoms differ, the largest is given. An NQR line leaves out the hyperfine field of that order, which would split it.", "The remaining notes are on the crystal's structure and ground state.", "In our tests on oxides, the gap in r²SCAN with a U missed measured ones by 0.5 eV on average, and was about as often too wide as too narrow.", "r²SCAN+U can choose the wrong magnetic order, or give one to a crystal that really has none."], "caution": "The crystal's structure or ground state is in some doubt; see the notes after the results.", "structure": {"cell": {"a": 5.597, "b": 11.121, "c": 5.267, "beta": 98.49}, "sites": [["K", "4e", 0, 0.2438, 0.25], ["Na", "4e", 0, 0.919, 0.25], ["Fe", "4e", 0, 0.5558, 0.25], ["O", "4e", 0, 0.7142, 0.25], ["O", "8f", 0.2101, 0.4605, 0.51]], "relaxed_in": "r²SCAN+U (U = 2.5 eV on Fe)", "starting_structure": "a calculated one from the Alexandria database"}, "values": {"sites": {"K": {"Vzz_1e21_V_per_m2": 2.62, "asymmetry": 0.56, "isotope": "39K", "quadrupole_coupling_size_MHz": 3.82, "highest_NQR_line_MHz": 2.01}, "Na": {"Vzz_1e21_V_per_m2": 0.98, "asymmetry": 0.35, "Vzz_axis": "at 90° to its shortest bond (to O)", "isotope": "23Na", "quadrupole_coupling_size_MHz": 2.45, "highest_NQR_line_MHz": 1.25}, "Fe": {"Vzz_1e21_V_per_m2": -4.07, "asymmetry": 0.77}, "O1": {"Vzz_1e21_V_per_m2": 8.66, "asymmetry": 0.51, "isotope": "17O", "quadrupole_coupling_size_MHz": 5.36, "highest_NQR_line_MHz": 1.54}, "O2": {"Vzz_1e21_V_per_m2": -6.27, "asymmetry": 0.78, "isotope": "17O", "quadrupole_coupling_size_MHz": 3.88, "highest_NQR_line_MHz": 1.06}}}, "ground_state": {"method": "r²SCAN+U", "program": "dft", "energy_above_hull_meV_per_atom": 0, "magnetic_order": "antiferromagnetic"}, "notes_on_the_results": {"notes": ["The remaining notes are on the crystal's structure and ground state.", "The electrons with a U may settle in several states, and this is the lowest that a search found in this cell."]}, "run_times": {"this_property": ["r²SCAN+U single point with electric field gradients (12 atoms, 256 k-points, spin-polarised): 33 s on 16 vCPUs (Intel Xeon)."]}}